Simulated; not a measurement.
{"formula": "MgV3O8", "space_group": "P2_1/c", "property": "Bader charges", "method": {"name": "r²SCAN+U (U = 1 eV on V), with Bader's analysis of the density", "program": "our DFT code", "known_error": "In our tests on over 100 crystals, our DFT code's and VASP's mean charges of an element differed by 0.01 e in the median, and by about 0.3 e at most, in perchlorates, where our DFT code's match a calculation with all the electrons."}, "notes": ["Sites are numbered by element in the order of the structure's list, and are given only where an element's atoms differ by 0.05 e or more.", "A Bader charge is not an oxidation state: in a salt it's usually smaller, and in an alloy it also counts how the atoms share the space.", "Our own script averages the atoms' charges, and gives any maximum of the density on a bond between two like atoms of a non-metal or metalloid to those atoms.", "The remaining notes are on the crystal's structure and ground state.", "r²SCAN+U can choose the wrong magnetic order, or give one to a crystal that really has none.", "A U can give moments to a compound with one d electron that really has none, as it does the metal SrVO₃, and VO₂, whose ions really pair."], "caution": "The crystal's structure or ground state is in some doubt; see the notes after the results.", "values": {"mean_charges_e": {"Mg": 1.78, "V": 2.28, "O": -1.08}, "charges_of_unlike_sites_e": {"V1": 2.33, "V2": 2.19, "V3": 2.31, "O1": -1.09, "O2": -1.12, "O3": -1.19, "O4": -1.01, "O5": -1.01, "O6": -1.18, "O7": -1.05, "O8": -0.95}, "mean_basin_volumes_Å3": {"Mg": 4.8, "V": 7.4, "O": 15.2}}, "structure": {"cell": {"a": 7.733, "b": 8.546, "c": 10.354, "beta": 119.47}, "sites": [["Mg", "4e", 0.2021, 0.1853, 0.3842], ["V", "4e", 0.2107, 0.5015, 0.1843], ["V", "4e", 0.2382, 0.6792, 0.8997], ["V", "4e", 0.2754, 0.5074, 0.6221], ["O", "4e", 0.1075, 0.1557, 0.7152], ["O", "4e", 0.1306, 0.6682, 0.2311], ["O", "4e", 0.1886, 0.5041, 0.007], ["O", "4e", 0.1887, 0.6666, 0.5154], ["O", "4e", 0.2034, 0.1526, 0.0235], ["O", "4e", 0.2151, 0.5032, 0.7642], ["O", "4e", 0.461, 0.0148, 0.8039], ["O", "4e", 0.4787, 0.6937, 0.9888]], "relaxed_in": "r²SCAN+U (U = 1 eV on V)", "starting_structure": "a calculated one from the Materials Project"}, "ground_state": {"method": "r²SCAN+U", "program": "our DFT code", "energy_above_hull_meV_per_atom": 3, "magnetic_order": "ferromagnetic", "kind_of_order_is_decided_in_this_method": false}, "notes_on_the_results": {"notes": ["The remaining notes are on the crystal's structure and ground state.", "The magnetic order is undecided, since the lowest states are too close to rank with confidence."]}, "run_times": {"this_property": ["Our DFT code, r²SCAN+U single point with Bader charges (48 atoms, 60 k-points, spin-polarised): 96 s on 16 vCPUs (AMD EPYC)."]}}